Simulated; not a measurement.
{"formula": "RbSO4F", "space_group": "P-1", "property": "electronic permittivity and Born charges", "method": {"name": "HSE06 perturbation theory, with the ions held, on the structure from r²SCAN", "program": "dft", "known_error": "In our tests of HSE06 on 19 crystals without moments, the electronic permittivity was typically 2% from the measured one, and at worst 35% too low."}, "notes": ["The indices and the reflectance, at normal incidence, hold well below the gap and above the vibrations, and the polarisability is by Clausius and Mossotti's relation. A single permittivity is a mean over directions, and the single index and the reflectance follow from the mean electronic permittivity. The principal indices are listed lowest first, and the birefringence is their spread.", "Tensors have x along a and y in the plane of a and b, and a Born tensor is that of the atom at its site's listed position, with a row for each direction of the field. An element's sites are numbered in the structure's order.", "The structure's stability wasn't tested in HSE06.", "The remaining notes are on the crystal's structure and ground state.", "The gap in r²SCAN is typically 20 to 30% too narrow, by our tests."], "structure": {"cell": {"a": 5.497, "b": 5.559, "c": 7.539, "alpha": 100.77, "beta": 105.89, "gamma": 93.71}, "sites": [["Rb", "2i", 0.1065, 0.3406, 0.2413], ["S", "2i", 0.3829, 0.225, 0.7887], ["O", "2i", 0.1652, 0.181, 0.8557], ["O", "2i", 0.3439, 0.3786, 0.6508], ["O", "2i", 0.369, 0.7305, 0.073], ["O", "2i", 0.4311, 0.9491, 0.68], ["F", "2i", 0.2046, 0.8539, 0.5213]], "relaxed_in": "r²SCAN", "starting_structure": "a calculated one from the Materials Project"}, "values": {"electronic_permittivity": 2.22, "refractive_index": 1.49, "principal_refractive_indices": [1.45, 1.454, 1.56], "birefringence": 0.11, "reflectance_below_the_gap": 0.039, "electronic_polarisability_Å3_per_formula_unit": 7.44, "electronic_permittivity_tensor": [[2.17, 0.06, 0.11], [0.06, 2.17, 0.12], [0.11, 0.12, 2.3]], "born_charges_e": [{"site": "Rb", "mean": 1.31, "tensor": [[1.34, 0.04, 0.02], [0.04, 1.28, -0.04], [0.07, 0.02, 1.3]]}, {"site": "S", "mean": 2.98, "tensor": [[3.04, 0.15, 0.08], [-0.1, 2.99, -0.23], [-0.25, -0.05, 2.9]]}, {"site": "O1", "mean": -1.19, "tensor": [[-1.6, -0.25, 0.25], [-0.13, -0.94, 0.05], [0.39, 0.1, -1.02]]}, {"site": "O2", "mean": -1.18, "tensor": [[-0.91, -0.05, -0.02], [-0.01, -1.38, 0.57], [0.03, 0.36, -1.25]]}, {"site": "O3", "mean": -1.19, "tensor": [[-1.28, -0.09, -0.49], [-0.05, -0.93, -0.12], [-0.43, -0.15, -1.34]]}, {"site": "O4", "mean": -0.24, "tensor": [[-0.27, 0.29, 0.37], [0.56, -0.65, 0.24], [0.63, -0.01, 0.19]]}, {"site": "F", "mean": -0.49, "tensor": [[-0.33, -0.09, -0.21], [-0.3, -0.36, -0.47], [-0.42, -0.27, -0.77]]}]}, "ground_state": {"method": "r²SCAN", "program": "dft", "energy_above_hull_meV_per_atom": 287, "magnetic_order": "none"}, "run_times": {"this_property": ["HSE06 single point (14 atoms, 12 k-points): 9 s on 16 vCPUs (Intel Xeon).", "HSE06 DFPT permittivity and Born charges with their ground state (14 atoms, 12 k-points, further k-points of its own for the field's response): 45 s on 16 vCPUs (Intel Xeon).", "Together these used 14 vCPU-minutes."]}}